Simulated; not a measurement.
{"property": "formation energy and charge levels of a defect in a 2D semiconductor or insulator", "host": "monolayer WSe₂ (2H)", "formula": "WSe2", "defect": "an adatom of Na", "symbol": "Na_ad", "series": ["Adatoms on monolayer WSe₂, with what is put in changing", "Monolayers with Na as an adatom, with the host changing", "Na_ad in monolayer WSe₂, with the biaxial strain changing"], "method": "Plane-wave PAW DFT in our DFT code, on a free-standing monolayer that repeats only in its plane, with no symmetry and no vibrations. r²SCAN+rVV10 made 81 rough relaxations in a cell of 48 sites at one k-point, from different sites, remade bonds, random moves and net spins, and from the lowest neutral shapes among 120 relaxations in the learned potential PET-MAD and in another. r²SCAN+rVV10 relaxed the lowest few at each charge in the main cell of 108 sites at Γ, and HSE06, which has no dispersion here, relaxed the lowest few of those, and each charge's shape at the next. r²SCAN+rVV10 also tried HSE06's lowest. rev-vdW-DF2 relaxed only r²SCAN+rVV10's lowest, or failing that HSE06's. Each of these three functionals has its own lattice, which is held. Forces were brought under 0.025 eV/Å. The charges from −2 to +2 were tried. The screened hybrid is a single point on HSE06's structure. It is r²SCAN with a share of exact exchange that follows the sheet's calculated screening, from 6% at short range to 100% at long range. Spin–orbit coupling is only in the values that name it, which are single points with any moment along the normal. Each listed charge's lowest state in the main cell was tested by our DFT code's search for lower electronic states. A charged cell is corrected to a lone defect by our own form of the dielectric-slab correction (after Komsa and others, Phys. Rev. X 4, 031044), with r²SCAN+rVV10's static polarisabilities and the far atoms' potentials. The large cell has 243 sites.", "lab_check_and_known_error": "This kind missed its lab check for levels, sites and ionisation energies, and passed it for the type of doping. The levels were measured by tunnelling in Mo and W dichalcogenides on substrates, while these sheets are free, and are themselves uncertain by 0.1 to 0.35 eV. With spin–orbit shifts added, HSE06's one-electron levels missed 21 measured depths by 0.30 eV on average (14% of the gap, against a mark of 10%), mostly by being shallower, and ordered 87% of clearly different pairs rightly. Its charge transition levels missed 12 by 0.29 eV (15%), the screened hybrid's by 0.27 (14%), and both ordered only 55% rightly. HSE06 had the measured type of doping in 24 of 26 cases, and the site, shape or spin in 10 of 14, some of them measured on thicker crystals, and two hosts' ionisation energies missed by 3% on average. Before doubtful measurements were set aside those were 25 of 29, 10 of 15 and, for three hosts, 6%. No formation energy was checked against a measurement. In r²SCAN+rVV10, and mostly in Mo and W dichalcogenides, a cell about twice as large moved formation energies and levels by 0.02 eV on average (under 1% of the mean energy or gap), though a shallow carrier's can move by 0.2. In that functional VASP repeated 49 formation energies to 0.02 eV on average (0.7% of their mean size), and 99 levels to under 0.01 eV (0.3% of the gap). In 59 cases from across this kind, a search with three times the starts found an HSE06 state that was over 0.1 eV lower (4% of a typical gap) at 10 of 195 charges, by up to 0.85 eV, though at none in a Mo or W dichalcogenide.", "definitions": "A defect counts as named while its guests stay near their sites and no other atom leaves its own by most of a bond. Other defects of the same atoms, such as swaps, weren't searched in full. Charge transition levels are thermodynamic, between the lowest shapes and spins found at each charge, and include the weakly screened energy of charging a sheet in vacuum. Of the band gaps, only the screened hybrid's and G₀W₀'s have that energy too, so a level just beyond another method's edge (a negative depth) can be inside a free sheet's gap. The screened hybrid's depths can be a few tenths of an eV too large, as its gap is mostly wider than G₀W₀'s and lacks spin–orbit coupling. A substrate or a dielectric would narrow the gap, and make donors and acceptors shallower. A carrier spreads over the cell if its mean weight on the outer half of the atoms is over 60% of that on all. A charge that is only such a carrier isn't counted, and a method that doesn't hold a charge has no value for its levels. A defect that is positive at mid-gap acts as a donor, and one that is negative as an acceptor, while a neutral one may still be a deep trap. There two charges are given where a level lies within 0.1 eV, and a neutral defect's spread carrier counts as given up. The screening length is 2π times the in-plane polarisability. One-electron levels are Kohn–Sham eigenvalues above that method's valence band, aligned by the far atoms with no charge correction. They're among the ten bands on either side of the last filled one, less those that spread over the cell. Without spin or spin–orbit coupling each holds two electrons. HSE06's solid reservoirs have r²SCAN+rVV10's cells, which are scaled to its own minimum unless they hold layers, chains or molecules. In a limit that is rich in one of the host's elements, the monolayer sets the other's, and no further compound is considered. A method in which the monolayer is unstable against its elements has no such limits. Heights count from the bent sheet, and nearest atoms are in Å from the defect's middle, with z along the normal. Moments are Hirshfeld's. A small v is a vacancy.", "notes": ["At the charge +2, r²SCAN+rVV10 didn't hold a further hole at the defect.", "At the charge -2, r²SCAN+rVV10 didn't hold a further electron at the defect.", "In the screened hybrid the charge -1 is stable over less than 0.15 eV, which is within the method's error."], "host_values": {"lattice_constants_Å": {"HSE06": [3.287], "r²SCAN+rVV10": [3.299], "rev-vdW-DF2": [3.304]}, "bonds_in_HSE06_Å": {"W–Se": [2.52]}, "band_gap_eV": {"HSE06": 2.08, "screened hybrid": 2.58, "r²SCAN+rVV10": 1.7, "rev-vdW-DF2": 1.6, "r²SCAN+rVV10 with spin–orbit coupling": 1.41, "G₀W₀ from r²SCAN, on HSE06's structure": 2.35}, "valence_band_from_the_vacuum_eV": {"HSE06": -5.47, "screened hybrid": -5.77, "r²SCAN+rVV10": -5.34, "rev-vdW-DF2": -5.31, "r²SCAN+rVV10 with spin–orbit coupling": -5.09}, "static_screening_length_in_r²SCAN+rVV10_Å": 44.1, "formation_energy_eV_per_formula_unit": {"HSE06": -1.94, "r²SCAN+rVV10": -1.62, "rev-vdW-DF2": -1.48}}, "formation_energy_when_neutral_eV": {"caution": "Some of these results are doubtful; see the notes after them.", "from bcc Na": {"HSE06": 0.51, "r²SCAN+rVV10": 0.24, "rev-vdW-DF2": 0.26, "r²SCAN+rVV10 in the large cell": 0.27}, "notes_on_the_results": {"caution": ["The defect overlaps its images, so this value depends on the cell's size. In r²SCAN+rVV10 it moves by +0.14 eV from Γ to the zone's boundary. In r²SCAN+rVV10 and r²SCAN+rVV10 in the large cell a carrier spreads over the cell, unlike in HSE06."]}}, "energy_released_as_the_free_neutral_atom_joins_the_sheet_eV": {"HSE06": 0.54, "r²SCAN+rVV10": 0.9, "rev-vdW-DF2": 0.75, "r²SCAN+rVV10 in the large cell": 0.87}, "charge_with_the_Fermi_level_at_mid_gap": {"HSE06": "+1", "screened hybrid": "+1", "r²SCAN+rVV10": "+1", "rev-vdW-DF2": "+1"}, "charges_stable_within_the_gap": {"HSE06": [1, 0], "screened hybrid": [1, 0, -1]}, "charge_transition_levels": [{"transition": "(+1/0)", "caution": "Some of these results are doubtful; see the notes after them.", "from_the_vacuum_eV": {"HSE06": -3.87, "screened hybrid": -3.92, "r²SCAN+rVV10": -4.02, "rev-vdW-DF2": -4.21, "r²SCAN+rVV10 with spin–orbit coupling": -4.04, "r²SCAN+rVV10 in the large cell": -3.97}, "above_the_valence_band_eV": {"HSE06": 1.6, "screened hybrid": 1.85, "r²SCAN+rVV10": 1.32, "rev-vdW-DF2": 1.11, "r²SCAN+rVV10 with spin–orbit coupling": 1.04, "r²SCAN+rVV10 in the large cell": 1.37}, "below_the_conduction_band_eV": {"HSE06": 0.47, "screened hybrid": 0.73, "r²SCAN+rVV10": 0.38, "rev-vdW-DF2": 0.49, "r²SCAN+rVV10 with spin–orbit coupling": 0.37, "r²SCAN+rVV10 in the large cell": 0.33}, "notes_on_the_results": {"caution": ["The defect overlaps its images, so this value depends on the cell's size. In r²SCAN+rVV10 it moves by +0.14 eV from Γ to the zone's boundary. In r²SCAN+rVV10, r²SCAN+rVV10 with spin–orbit coupling and r²SCAN+rVV10 in the large cell a carrier spreads over the cell, unlike in HSE06."]}}, {"transition": "(0/-1)", "caution": "Some of these results are doubtful; see the notes after them.", "from_the_vacuum_eV": {"HSE06": -3.15, "screened hybrid": -3.23, "r²SCAN+rVV10": -3.25, "rev-vdW-DF2": -3.4, "r²SCAN+rVV10 with spin–orbit coupling": -3.25, "r²SCAN+rVV10 in the large cell": -3.31}, "above_the_valence_band_eV": {"HSE06": 2.32, "screened hybrid": 2.54, "r²SCAN+rVV10": 2.09, "rev-vdW-DF2": 1.92, "r²SCAN+rVV10 with spin–orbit coupling": 1.84, "r²SCAN+rVV10 in the large cell": 2.03}, "below_the_conduction_band_eV": {"HSE06": -0.25, "screened hybrid": 0.04, "r²SCAN+rVV10": -0.39, "rev-vdW-DF2": -0.32, "r²SCAN+rVV10 with spin–orbit coupling": -0.42, "r²SCAN+rVV10 in the large cell": -0.33}, "notes_on_the_results": {"caution": ["The defect overlaps its images, so this value depends on the cell's size. In r²SCAN+rVV10 it moves by -0.14 eV from Γ to the zone's boundary. In r²SCAN+rVV10, r²SCAN+rVV10 with spin–orbit coupling and r²SCAN+rVV10 in the large cell a carrier spreads over the cell, unlike in HSE06."]}}], "agreement_of_the_methods": "HSE06, r²SCAN+rVV10 and rev-vdW-DF2 agree on the sign of the formation energy from the elements, and span 0.27 eV, or 53% of the largest. HSE06, screened hybrid, r²SCAN+rVV10 and rev-vdW-DF2 agree on its charge at mid-gap. From the vacuum, the 4 functionals' (+1/0) levels span 0.34 eV, or 16% of HSE06's gap. From the vacuum, the 4 functionals' (0/-1) levels span 0.25 eV, or 12% of HSE06's gap.", "states": [{"charge": 1, "method": "HSE06", "net_spin_μB": 0, "structure": "One Na lies 2.23 Å beyond the sheet's outer plane of atoms, in line with a site of W along the normal, with 3 Se at 2.94 Å and 1 W at 3.88 Å.", "Bader_charges_e": ["Na +0.91"], "one_electron_levels_in_the_gap_eV": {"HSE06": [], "r²SCAN+rVV10 with spin–orbit coupling": []}, "charge_correction_eV": 0.99, "nearest_atoms": ["Na 0.00 0.00 3.90", "Se 0.00 1.92 1.67", "Se 1.66 -0.96 1.67", "Se -1.66 -0.96 1.67", "W 0.00 0.00 0.02"], "next_states_found": [{"higher_by_eV": {"HSE06": 0.04}, "net_spin_μB": 0, "structure": "One Na lies 2.27 Å beyond the sheet's outer plane of atoms, in a hollow, with 3 Se at 2.97 Å."}]}, {"charge": 0, "method": "HSE06", "net_spin_μB": 1, "structure": "One Na lies 2.18 Å beyond the sheet's outer plane of atoms, in line with a site of W along the normal, with 3 Se at 2.91 Å and 1 W at 3.83 Å.", "largest_moments_μB": ["W 0.29", "Na 0.08"], "Bader_charges_e": ["Na +0.84"], "one_electron_levels_in_the_gap_eV": {"HSE06": ["1.80: up, filled, 64% on W, 27% on Se, 9% on Na"], "r²SCAN+rVV10 with spin–orbit coupling": []}, "nearest_atoms": ["Na 0.00 0.00 3.85", "Se 0.00 1.92 1.67", "Se -1.66 -0.96 1.67", "Se 1.66 -0.96 1.67", "W 0.00 0.00 0.02"], "next_states_found": [{"higher_by_eV": {"HSE06": 0.04}, "net_spin_μB": 1, "structure": "One Na lies 2.35 Å beyond the sheet's outer plane of atoms, in a hollow, with 3 Se at 3.01 Å."}]}, {"charge": -1, "method": "HSE06", "net_spin_μB": 0, "structure": "One Na lies 2.12 Å beyond the sheet's outer plane of atoms, in line with a site of W along the normal, with 3 Se at 2.81 and 2.85 (×2) Å and 1 W at 3.78 Å. Of the host's atoms, these have drawn together: W–W from 3.29 to 2.93 Å.", "Bader_charges_e": ["Na +0.84"], "one_electron_levels_in_the_gap_eV": {"HSE06": ["0.20: filled, 68% on W, 32% on Se", "1.50: filled, 57% on W, 39% on Se"], "r²SCAN+rVV10 with spin–orbit coupling": ["1.11 (×2): filled"]}, "charge_correction_eV": 0.57, "nearest_atoms": ["Na 0.00 0.00 3.79", "Se -1.77 -1.02 1.87", "Se 1.58 -0.94 1.62", "Se -0.02 1.85 1.62", "W -0.30 -0.17 0.02"], "next_states_found": [{"higher_by_eV": {"HSE06": 0.15}, "net_spin_μB": 0, "structure": "One Na lies 2.34 Å beyond the sheet's outer plane of atoms, in line with a site of W along the normal, with 3 Se at 2.98 Å."}]}], "lowest_neutral_shapes_of_the_search": [{"method": "r²SCAN+rVV10, roughly, in the small cell", "above_the_lowest_eV": 0.0, "net_spin_μB": 1, "structure": "One Na lies 2.11 Å beyond the sheet's outer plane of atoms, in line with a site of W along the normal, with 3 Se at 2.84 (×2) and 2.87 Å and 1 W at 3.76 Å."}, {"method": "r²SCAN+rVV10, roughly, in the small cell", "above_the_lowest_eV": 0.04, "net_spin_μB": 1, "structure": "One Na lies 2.17 Å beyond the sheet's outer plane of atoms, in a hollow, with 3 Se at 2.87 and 2.90 (×2) Å."}], "run_times": ["r²SCAN+rVV10 single point in our DFT code (48 atoms): 18 s on 4 vCPUs (AMD EPYC).", "r²SCAN+rVV10 rough relaxations of the search, up to eight in turn, in our DFT code, 16 runs (49 atoms): 113 to 34,486 s each on 4 vCPUs (AMD EPYC, Intel Xeon).", "relaxations with a learned potential, and not DFT (49 atoms): 10 s on one shared H100.", "relaxations with the learned potential PET-MAD, and not DFT (49 atoms): 127 s on 16 vCPUs (AMD EPYC).", "r²SCAN+rVV10 single point in our DFT code, 5 runs (108 to 109 atoms): 33 to 71 s each on 16 vCPUs (AMD EPYC).", "r²SCAN+rVV10 relaxation in our DFT code, 14 runs (109 atoms): 42 to 1,072 s each on 16 vCPUs (AMD EPYC, Intel Xeon).", "HSE06 single point in our DFT code (108 atoms): 14 s on one H200.", "HSE06 relaxation in our DFT code, 8 runs (109 atoms): 12 to 37 s each on one H200.", "HSE06 relaxation in our DFT code (109 atoms): 21 s on one H100.", "HSE06 search for a lower electronic state in our DFT code, 2 runs (109 atoms): 51 to 68 s each on one H200.", "HSE06 search for a lower electronic state in our DFT code, 3 runs (109 atoms): 43 to 48 s each on one H100.", "r²SCAN+rVV10 search for a lower electronic state in our DFT code, 6 runs (109 atoms): 283 to 3,169 s each on 16 vCPUs (AMD EPYC, Intel Xeon).", "screened hybrid single point in our DFT code (108 atoms): 24 s on one H100.", "screened hybrid single point with a search for a lower electronic state in our DFT code, 3 runs (109 atoms): 47 to 129 s each on one H200.", "rev-vdW-DF2 single point in our DFT code (108 atoms): 27 s on 16 vCPUs (AMD EPYC).", "rev-vdW-DF2 relaxation with a search for a lower electronic state in our DFT code, 3 runs (109 atoms): 49 to 149 s each on 16 vCPUs (AMD EPYC).", "r²SCAN+rVV10 spin–orbit single point in our DFT code (108 atoms): 14 s on one H100.", "r²SCAN+rVV10 spin–orbit single point with a search for a lower electronic state in our DFT code, 3 runs (109 atoms): 19 to 41 s each on one H200.", "r²SCAN+rVV10 single point in our DFT code (243 atoms): 13 s on one H200.", "r²SCAN+rVV10 relaxation in our DFT code, 3 runs (244 atoms): 21 to 28 s each on one H200."]}